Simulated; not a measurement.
{"subject": "A step of wet etching: the Si–O bond of Si(OH)₃–OC₂H₅, attacked in water by HF, with 3 further water molecules", "context": "The cluster is a free molecule that stands for one site of deposited SiO₂, with no lattice to hold it. The etchant is met in dilute HF. Clusters and etchants are crossed systematically, so this needn't be a workable etch, and one step's rate isn't a film's etch rate.", "cluster_smiles": "CC[O:2][Si:1](O)(O)O", "etchant_smiles": "[FH:3]", "numbered_atoms": "1 is the centre, 2 leaves it, and 3 or an atom like it attacks. Protons on N, O, S and halogens are free to move, so the names are of the starting forms.", "total_charge": 0, "method": {"search": "A learned potential (OrbMol-v2), with a correction for the solvent that we fitted to DFT, searched at random for the complexes, intermediates and saddles, with protons passing directly or by way of the other molecules. It kept only paths on which the named etchant breaks the named bond, though a water may bind the centre too, and which leave the cluster's other bonds whole. So an attack by another of the molecules, on another bond or on a capping group may be faster. Most of that search ran on a quicker network that we taught to copy the potential, which then refined the lowest. All structures are closed shells, so no path by way of radicals, or of the solid's own electrons and holes, was searched.", "structures_and_vibrations": "B3LYP-D4 in PySCF, in a C-PCM continuum of water with SMD's radii (but at least 2 Å for metals), then converged the lowest candidates, followed each saddle downhill to both its ends by relaxations in short steps, and gave the vibrations, by differences of its forces. Its basis is def2-SVP on H to F, and def2-TZVP on heavier atoms without the main groups' f functions, with diffuse functions on N, chalcogens and halogens. Every structure, vibration and energy here is from DFT or beyond. ", "energies": "Final energies are single points by PySCF, in the def2-TZVPD basis with density fitting, in SMD's continuum of water at 25 °C, with SMD18's radii for Br and I and at least 2 Å for each metal. Elements past Kr have def2's scalar-relativistic core potentials, and there is no other relativity, no spin–orbit coupling and no counterpoise correction. The second continuum is C-PCM, with 1.2 times the van der Waals radii (1.32 Å for H, and at least 2.4 Å for metals) and no surface tensions. The values in a vacuum are on the same structures. There most ions with two or more negative charges don't bind their last electrons, which only the basis holds in. CCSD(T) is a composite estimate of its basis limit in a vacuum, with ωB97M-V's solvation energy added: Hartree–Fock in quadruple zeta, MP2's correlation extrapolated from triple and quadruple zeta (both by PySCF), and Psi4's DLPNO-CCSD(T) less its local MP2 in triple zeta, with its normal cut-offs, but for a tight one on pairs and looser ones on triples. The bases are jun-cc-pV(n+d)Z for H, B to F and Al to Cl, cc-pwCVnZ for the d block, and aug-cc-pwCVnZ less its highest diffuse shell for the heavier p block, with core potentials from Cu on. The d block's outer cores and the heavier p block's d shells are correlated, and other cores are frozen. On 14 small reactions of ours, the local approximation was 0.014 eV (0.6% of their mean size) from canonical CCSD(T) on average, and at most 0.04 eV (3%), and bound every complex a little too weakly.", "charges_and_bond_orders": "Charges, Wiberg's bond orders (both in intrinsic atomic orbitals) and frontier levels are ωB97M-V's in SMD. Atoms are numbered by their lines in that point's own structure, and angles are in degrees.", "free_energies": "A free energy adds to each method's energy the zero-point and thermal terms of a rigid rotor and harmonic oscillator, with Grimme's free-rotor entropy for soft modes, at 1 mol/L. Each state is the lowest arrangement that was found for it, with no symmetry number or entropy of conformers, so values are for one bond. Changes of conformer and of hydrogen bonds, the moves of protons away from an intermediate's centre or within the reactants' and products' complexes, and a metal's uptake of water are all taken to be fast.", "barriers_and_rates": "The barrier is the largest rise in free energy along the path, from the separate reactants, their complex, or any intermediate that is reached before that rise's top. B3LYP-D4, with estimated thermal terms, judges which minima off the path are so reached. But where such a minimum seemed deep enough to raise the barrier, and its way in lay within about 30 kJ/mol of that top, ωB97M-V at 25 °C settles it for all methods. Every method's barrier is along the path that is lowest by ωB97M-V, which needn't be its own lowest. Rates are Eyring's, with no tunnelling or recrossing. The continuum is that of pure water at 25 °C at every temperature, which is a rough stand-in for a hot or concentrated bath, and its own entropy is counted in the energy. Bringing molecules together costs a gas's entropy here, so a barrier from the separate reactants probably grows too fast with temperature, by roughly 15 kJ/mol in 100 K, and these rates give no reliable activation energy."}, "known_errors": "These calculations missed their check against measurements, in every method. On 31 measured rates of molecules in water, ωB97M-V's barriers are 13 kJ/mol (17%) off on average, which is over a hundredfold in rate. It orders 49 of 53 clearly different pairs of molecules' rates rightly, but its differences are about as far off as the measured ones are large. Against 19 etch rates of Si, Ge and their compounds, each taken as one site's barrier, it's 27 kJ/mol (30%) off, and orders only 16 of 21 clear pairs rightly, so it doesn't predict selectivities. Its 22 activation energies are 30 kJ/mol (51%) too low on average. No molecule tested an oxidation, fluoride's attack on Si, or any bond of Si or Ge but Si–O, and nothing tested HfO₂, ZrO₂, a low-k film or any III–V compound but AlN. For Si–O bonds, ωB97M-V's barriers are 13 kJ/mol (19%) too high on average for four methylsiloxanes with H₃O⁺ and OH⁻, but 30 (30%) too low against six etch rates of silica. In our own tests, three new searches in place of the one, with an earlier and less thorough way of following them up, moved 102 barriers by 4 kJ/mol (6%) on average, 13 of them by over 10, and by at most 26. Converging and vibrating the structures again in a triple-zeta basis on every atom moved 21 smaller cases' barriers by 1.2 kJ/mol (1.4%) on average, and by at most 4. The forces leave out the grid's response. Adding it, on a finer grid, moved 34 structures' free energies by 0.3 kJ/mol on average (0.4% of a typical barrier), and by at most 3.", "separate_reactants": {"about": "The zero of every level is the cluster alone at 1 mol/L, and the etchant together with its waters at 1 mol/L, each in the continuum.", "cluster": {"centre": "Si4", "centre's_charge": 1.95, "centre's_neighbours": [{"atoms": "Si4–O3", "group": "O(C), which leaves", "length_ang": 1.627, "bond_order": 0.74, "charge": -0.77, "hydrogen_bonds_accepted": 0}, {"atoms": "Si4–O5", "group": "OH", "length_ang": 1.637, "bond_order": 0.75, "charge": -0.91, "hydrogen_bonds_accepted": 0, "angle_from_the_leaving_atom": 102}, {"atoms": "Si4–O6", "group": "OH", "length_ang": 1.637, "bond_order": 0.75, "charge": -0.91, "hydrogen_bonds_accepted": 0, "angle_from_the_leaving_atom": 114}, {"atoms": "Si4–O7", "group": "OH", "length_ang": 1.637, "bond_order": 0.75, "charge": -0.92, "hydrogen_bonds_accepted": 0, "angle_from_the_leaving_atom": 114}], "highest_filled_eV": -10.734, "lowest_empty_eV": 0.693, "imaginary_modes_counted_as_real_per_cm": ["8i"]}, "etchant_with_its_waters": {"molecules": "HF + 3 H₂O", "highest_filled_eV": -11.694}}, "mechanism": "associative: the centre takes a new group, and the bond breaks afterwards", "lowest_path_found": [{"point": "the reactants' complex", "molecules": "SiC₂H₈O₄ + HF + 3 H₂O", "free_energy_at_25_C_kJ_per_mol": {"ωB97M-V": 16.0, "PBE0-D3(BJ)": 10.3, "r²SCAN-D4": 8.4, "LC-ωPBE-D3(BJ)": 15.4, "CCSD(T)": 19.1, "ωB97M-V in C-PCM": 17.1}, "energy_without_thermal_terms_by_ωB97M-V_kJ_per_mol": -39.6, "centre": "Si4", "centre's_charge": 1.94, "centre's_neighbours": [{"atoms": "Si4–O3", "group": "O(C), which leaves", "length_ang": 1.647, "bond_order": 0.69, "charge": -0.75, "hydrogen_bonds_accepted": 1}, {"atoms": "Si4–O5", "group": "OH", "length_ang": 1.628, "bond_order": 0.77, "charge": -0.94, "hydrogen_bonds_accepted": 0, "angle_from_the_leaving_atom": 110}, {"atoms": "Si4–O6", "group": "OH", "length_ang": 1.626, "bond_order": 0.78, "charge": -0.94, "hydrogen_bonds_accepted": 0, "angle_from_the_leaving_atom": 107}, {"atoms": "Si4–O7", "group": "OH", "length_ang": 1.637, "bond_order": 0.75, "charge": -0.91, "hydrogen_bonds_accepted": 0, "angle_from_the_leaving_atom": 112}]}, {"point": "saddle 1", "what": "Between the two ends of its descents, Si4–F8 forms.", "unstable_mode_per_cm": "181i", "that_mode_mostly_changes": ["Si4–F8"], "free_energy_at_25_C_kJ_per_mol": {"ωB97M-V": 65.4, "PBE0-D3(BJ)": 67.8, "r²SCAN-D4": 58.4, "LC-ωPBE-D3(BJ)": 70.4, "CCSD(T)": 73.8, "ωB97M-V in C-PCM": 71.4}, "energy_without_thermal_terms_by_ωB97M-V_kJ_per_mol": -3.6, "centre": "Si4", "centre's_charge": 1.91, "centre's_neighbours": [{"atoms": "Si4–O3", "group": "O(C), which leaves", "length_ang": 1.667, "bond_order": 0.66, "charge": -0.79, "hydrogen_bonds_accepted": 0}, {"atoms": "Si4–O5", "group": "OH", "length_ang": 1.649, "bond_order": 0.74, "charge": -0.92, "hydrogen_bonds_accepted": 0, "angle_from_the_leaving_atom": 101}, {"atoms": "Si4–O6", "group": "OH", "length_ang": 1.664, "bond_order": 0.7, "charge": -0.89, "hydrogen_bonds_accepted": 1, "angle_from_the_leaving_atom": 100}, {"atoms": "Si4–O7", "group": "OH", "length_ang": 1.665, "bond_order": 0.69, "charge": -0.88, "hydrogen_bonds_accepted": 1, "angle_from_the_leaving_atom": 97}, {"atoms": "Si4–F8", "group": "F", "length_ang": 2.189, "bond_order": 0.22, "charge": -0.65, "hydrogen_bonds_accepted": 1, "angle_from_the_leaving_atom": 178}]}, {"point": "intermediate 1", "what": "an adduct", "molecules": "SiC₂H₈O₄F⁻ + H₃O⁺ + 2 H₂O", "free_energy_at_25_C_kJ_per_mol": {"ωB97M-V": 50.3, "PBE0-D3(BJ)": 50.3, "r²SCAN-D4": 40.5, "LC-ωPBE-D3(BJ)": 53.3, "CCSD(T)": 56.4, "ωB97M-V in C-PCM": 55.8}, "energy_without_thermal_terms_by_ωB97M-V_kJ_per_mol": -28.6, "centre": "Si4", "centre's_charge": 1.9, "centre's_neighbours": [{"atoms": "Si4–O3", "group": "O(C), which leaves", "length_ang": 1.734, "bond_order": 0.55, "charge": -0.75, "hydrogen_bonds_accepted": 1}, {"atoms": "Si4–O5", "group": "OH", "length_ang": 1.695, "bond_order": 0.66, "charge": -0.89, "hydrogen_bonds_accepted": 1, "angle_from_the_leaving_atom": 92}, {"atoms": "Si4–O6", "group": "OH", "length_ang": 1.705, "bond_order": 0.63, "charge": -0.86, "hydrogen_bonds_accepted": 1, "angle_from_the_leaving_atom": 89}, {"atoms": "Si4–O7", "group": "OH", "length_ang": 1.677, "bond_order": 0.71, "charge": -0.92, "hydrogen_bonds_accepted": 0, "angle_from_the_leaving_atom": 92}, {"atoms": "Si4–F8", "group": "F", "length_ang": 1.758, "bond_order": 0.47, "charge": -0.67, "hydrogen_bonds_accepted": 0, "angle_from_the_leaving_atom": 177}]}, {"point": "saddle 2", "what": "Between the two ends of its descents, H23 moves from O10 to O3 and H26 moves from O11 to O10.", "unstable_mode_per_cm": "679i", "that_mode_mostly_changes": ["O11–H26", "O10–H26"], "free_energy_at_25_C_kJ_per_mol": {"ωB97M-V": 47.6, "PBE0-D3(BJ)": 45.4, "r²SCAN-D4": 33.9, "LC-ωPBE-D3(BJ)": 48.6, "CCSD(T)": 55.6, "ωB97M-V in C-PCM": 52.5}, "energy_without_thermal_terms_by_ωB97M-V_kJ_per_mol": -23.5, "note": "By ωB97M-V, with the thermal terms, it lies under a neighbouring minimum, and so is no barrier from that side.", "centre": "Si4", "centre's_charge": 1.9, "centre's_neighbours": [{"atoms": "Si4–O3", "group": "O(C), which leaves", "length_ang": 1.752, "bond_order": 0.53, "charge": -0.72, "hydrogen_bonds_accepted": 1}, {"atoms": "Si4–O5", "group": "OH", "length_ang": 1.693, "bond_order": 0.66, "charge": -0.89, "hydrogen_bonds_accepted": 1, "angle_from_the_leaving_atom": 91}, {"atoms": "Si4–O6", "group": "OH", "length_ang": 1.693, "bond_order": 0.66, "charge": -0.88, "hydrogen_bonds_accepted": 1, "angle_from_the_leaving_atom": 89}, {"atoms": "Si4–O7", "group": "OH", "length_ang": 1.677, "bond_order": 0.71, "charge": -0.92, "hydrogen_bonds_accepted": 0, "angle_from_the_leaving_atom": 91}, {"atoms": "Si4–F8", "group": "F", "length_ang": 1.756, "bond_order": 0.47, "charge": -0.66, "hydrogen_bonds_accepted": 0, "angle_from_the_leaving_atom": 178}], "other_changing_bonds": [{"atoms": "O3–H23", "length_ang": 1.475, "bond_order": 0.21}, {"atoms": "O10–H23", "length_ang": 1.045, "bond_order": 0.62}, {"atoms": "O10–H26", "length_ang": 1.198, "bond_order": 0.43}, {"atoms": "O11–H26", "length_ang": 1.223, "bond_order": 0.41}]}, {"point": "intermediate 2", "what": "an adduct", "molecules": "SiC₂H₉O₄F + 3 H₂O", "free_energy_at_25_C_kJ_per_mol": {"ωB97M-V": 17.9, "PBE0-D3(BJ)": 23.5, "r²SCAN-D4": 16.0, "LC-ωPBE-D3(BJ)": 23.5, "CCSD(T)": 18.7, "ωB97M-V in C-PCM": 17.6}, "energy_without_thermal_terms_by_ωB97M-V_kJ_per_mol": -54.6, "centre": "Si4", "centre's_charge": 1.92, "centre's_neighbours": [{"atoms": "Si4–O3", "group": "OH(C), which leaves", "length_ang": 1.87, "bond_order": 0.4, "charge": -0.58, "hydrogen_bonds_accepted": 0}, {"atoms": "Si4–O5", "group": "OH", "length_ang": 1.675, "bond_order": 0.68, "charge": -0.89, "hydrogen_bonds_accepted": 1, "angle_from_the_leaving_atom": 88}, {"atoms": "Si4–O6", "group": "OH", "length_ang": 1.66, "bond_order": 0.72, "charge": -0.92, "hydrogen_bonds_accepted": 0, "angle_from_the_leaving_atom": 87}, {"atoms": "Si4–O7", "group": "OH", "length_ang": 1.671, "bond_order": 0.69, "charge": -0.89, "hydrogen_bonds_accepted": 1, "angle_from_the_leaving_atom": 86}, {"atoms": "Si4–F8", "group": "F", "length_ang": 1.707, "bond_order": 0.52, "charge": -0.64, "hydrogen_bonds_accepted": 0, "angle_from_the_leaving_atom": 179}]}, {"point": "saddle 3", "what": "Between the two ends of its descents, Si4–O3 breaks.", "unstable_mode_per_cm": "117i", "that_mode_mostly_changes": ["O3–Si4"], "free_energy_at_25_C_kJ_per_mol": {"ωB97M-V": 20.7, "PBE0-D3(BJ)": 28.3, "r²SCAN-D4": 21.0, "LC-ωPBE-D3(BJ)": 29.3, "CCSD(T)": 22.2, "ωB97M-V in C-PCM": 23.1}, "energy_without_thermal_terms_by_ωB97M-V_kJ_per_mol": -49.7, "centre": "Si4", "centre's_charge": 1.95, "centre's_neighbours": [{"atoms": "Si4–O3", "group": "OH(C), which leaves", "length_ang": 2.228, "bond_order": 0.23, "charge": -0.59, "hydrogen_bonds_accepted": 0}, {"atoms": "Si4–O5", "group": "OH", "length_ang": 1.646, "bond_order": 0.74, "charge": -0.91, "hydrogen_bonds_accepted": 0, "angle_from_the_leaving_atom": 83}, {"atoms": "Si4–O6", "group": "OH", "length_ang": 1.663, "bond_order": 0.69, "charge": -0.89, "hydrogen_bonds_accepted": 1, "angle_from_the_leaving_atom": 81}, {"atoms": "Si4–O7", "group": "OH", "length_ang": 1.624, "bond_order": 0.78, "charge": -0.93, "hydrogen_bonds_accepted": 0, "angle_from_the_leaving_atom": 86}, {"atoms": "Si4–F8", "group": "F", "length_ang": 1.654, "bond_order": 0.55, "charge": -0.63, "hydrogen_bonds_accepted": 0, "angle_from_the_leaving_atom": 177}]}, {"point": "the products' complex", "molecules": "SiH₃O₃F + C₂H₆O + 3 H₂O", "free_energy_at_25_C_kJ_per_mol": {"ωB97M-V": -5.9, "PBE0-D3(BJ)": -8.4, "r²SCAN-D4": -10.0, "LC-ωPBE-D3(BJ)": -1.5, "CCSD(T)": -8.9, "ωB97M-V in C-PCM": -5.5}, "energy_without_thermal_terms_by_ωB97M-V_kJ_per_mol": -66.9, "centre": "Si4", "centre's_charge": 1.99, "centre's_neighbours": [{"atoms": "Si4–O3", "group": "OH(C), which leaves", "length_ang": 3.724, "bond_order": 0, "charge": -0.57, "hydrogen_bonds_accepted": 2}, {"atoms": "Si4–O5", "group": "OH", "length_ang": 1.618, "bond_order": 0.79, "charge": -0.93, "hydrogen_bonds_accepted": 0}, {"atoms": "Si4–O6", "group": "OH", "length_ang": 1.612, "bond_order": 0.81, "charge": -0.94, "hydrogen_bonds_accepted": 0}, {"atoms": "Si4–O7", "group": "OH", "length_ang": 1.628, "bond_order": 0.75, "charge": -0.92, "hydrogen_bonds_accepted": 1}, {"atoms": "Si4–F8", "group": "F", "length_ang": 1.623, "bond_order": 0.6, "charge": -0.6, "hydrogen_bonds_accepted": 0}]}], "barrier": {"at_25_C_kJ_per_mol": {"ωB97M-V": 65.4, "PBE0-D3(BJ)": 67.8, "r²SCAN-D4": 58.4, "LC-ωPBE-D3(BJ)": 70.4, "CCSD(T)": 73.8, "ωB97M-V in C-PCM": 71.4}, "range_over_the_methods_kJ_per_mol": 15.4, "that_range_as_percent_of_ωB97M-V's_barrier": 24, "by_ωB97M-V_it_runs": "from the separate reactants to saddle 1", "its_parts_by_ωB97M-V_kJ_per_mol": {"energy_in_a_vacuum": -23.4, "the_continuum": 19.8, "zero_point_energy": 12.9, "thermal_enthalpy": -3.4, "minus_T_times_entropy": 59.5}, "the_same_rise_by_the_structures'_B3LYP-D4_kJ_per_mol": 70.0}, "rates": [{"celsius": 25, "barrier_by_ωB97M-V_kJ_per_mol": 65.4, "log10_of_the_rate_per_second_with_1_mol_per_L_of_etchant": {"ωB97M-V": 1.3, "PBE0-D3(BJ)": 0.9, "r²SCAN-D4": 2.6, "LC-ωPBE-D3(BJ)": 0.5, "CCSD(T)": -0.1, "ωB97M-V in C-PCM": 0.3}, "log10_of_the_dilute_rate_constant_from_the_separate_reactants_by_ωB97M-V_L_per_mol_s": 1.3}, {"celsius": 80, "barrier_by_ωB97M-V_kJ_per_mol": 76.7, "log10_of_the_rate_per_second_with_1_mol_per_L_of_etchant": {"ωB97M-V": 1.5, "PBE0-D3(BJ)": 1.2, "r²SCAN-D4": 2.6, "LC-ωPBE-D3(BJ)": 0.8, "CCSD(T)": 0.3, "ωB97M-V in C-PCM": 0.6}}], "another_path": {"mechanism": "associative: the centre takes a new group, and the bond breaks afterwards", "points": ["the reactants' complex", {"point": "saddle 4", "what": "Between the two ends of its descents, Si4–F8 forms, H20 moves from F8 to O11, H24 moves from O10 to O7 and H25 moves from O11 to O10.", "unstable_mode_per_cm": "173i", "that_mode_mostly_changes": ["Si4–F8", "F8–H20"], "free_energy_at_25_C_kJ_per_mol": {"ωB97M-V": 65.8, "PBE0-D3(BJ)": 67.9, "r²SCAN-D4": 58.1, "LC-ωPBE-D3(BJ)": 69.9, "CCSD(T)": 73.8, "ωB97M-V in C-PCM": 73.5}, "energy_without_thermal_terms_by_ωB97M-V_kJ_per_mol": 1.2, "centre": "Si4", "centre's_charge": 1.9, "centre's_neighbours": [{"atoms": "Si4–O3", "group": "O(C), which leaves", "length_ang": 1.69, "bond_order": 0.61, "charge": -0.76, "hydrogen_bonds_accepted": 1}, {"atoms": "Si4–O5", "group": "OH", "length_ang": 1.656, "bond_order": 0.73, "charge": -0.92, "hydrogen_bonds_accepted": 0, "angle_from_the_leaving_atom": 98}, {"atoms": "Si4–O6", "group": "OH", "length_ang": 1.656, "bond_order": 0.73, "charge": -0.92, "hydrogen_bonds_accepted": 0, "angle_from_the_leaving_atom": 98}, {"atoms": "Si4–O7", "group": "OH", "length_ang": 1.664, "bond_order": 0.7, "charge": -0.89, "hydrogen_bonds_accepted": 1, "angle_from_the_leaving_atom": 97}, {"atoms": "Si4–F8", "group": "F", "length_ang": 2.105, "bond_order": 0.25, "charge": -0.62, "hydrogen_bonds_accepted": 1, "angle_from_the_leaving_atom": 179}], "other_changing_bonds": [{"atoms": "F8–H20", "length_ang": 1.31, "bond_order": 0.27}, {"atoms": "O10–H25", "length_ang": 1.491, "bond_order": 0.21}, {"atoms": "O11–H20", "length_ang": 1.082, "bond_order": 0.56}, {"atoms": "O11–H25", "length_ang": 1.043, "bond_order": 0.62}]}, {"point": "intermediate 3", "what": "an adduct", "molecules": "SiC₂H₉O₄F + 3 H₂O", "free_energy_at_25_C_kJ_per_mol": {"ωB97M-V": 23.7, "PBE0-D3(BJ)": 31.0, "r²SCAN-D4": 22.2, "LC-ωPBE-D3(BJ)": 30.8, "CCSD(T)": 24.6, "ωB97M-V in C-PCM": 25.9}, "energy_without_thermal_terms_by_ωB97M-V_kJ_per_mol": -50.2, "centre": "Si4", "centre's_charge": 1.91, "centre's_neighbours": [{"atoms": "Si4–O3", "group": "O(C), which leaves", "length_ang": 1.672, "bond_order": 0.67, "charge": -0.74, "hydrogen_bonds_accepted": 1}, {"atoms": "Si4–O5", "group": "OH₂", "length_ang": 1.876, "bond_order": 0.4, "charge": -0.71, "hydrogen_bonds_accepted": 0, "angle_from_the_leaving_atom": 89}, {"atoms": "Si4–O6", "group": "OH", "length_ang": 1.667, "bond_order": 0.71, "charge": -0.92, "hydrogen_bonds_accepted": 0, "angle_from_the_leaving_atom": 118}, {"atoms": "Si4–O7", "group": "OH", "length_ang": 1.667, "bond_order": 0.71, "charge": -0.92, "hydrogen_bonds_accepted": 0, "angle_from_the_leaving_atom": 118}, {"atoms": "Si4–F8", "group": "F", "length_ang": 1.701, "bond_order": 0.52, "charge": -0.64, "hydrogen_bonds_accepted": 0, "angle_from_the_leaving_atom": 95}]}, {"point": "saddle 5", "what": "Between the two ends of its descents, H25 moves from O7 to O11.", "unstable_mode_per_cm": "257i", "that_mode_mostly_changes": ["O11–H25", "O7–H25"], "free_energy_at_25_C_kJ_per_mol": {"ωB97M-V": 44.7, "PBE0-D3(BJ)": 46.3, "r²SCAN-D4": 36.6, "LC-ωPBE-D3(BJ)": 46.4, "CCSD(T)": 50.4, "ωB97M-V in C-PCM": 48.5}, "energy_without_thermal_terms_by_ωB97M-V_kJ_per_mol": -20.7, "note": "By ωB97M-V, with the thermal terms, it lies under a neighbouring minimum, and so is no barrier from that side.", "centre": "Si4", "centre's_charge": 1.92, "centre's_neighbours": [{"atoms": "Si4–O3", "group": "O(C), which leaves", "length_ang": 1.718, "bond_order": 0.57, "charge": -0.75, "hydrogen_bonds_accepted": 1}, {"atoms": "Si4–O5", "group": "OH", "length_ang": 1.67, "bond_order": 0.72, "charge": -0.92, "hydrogen_bonds_accepted": 0, "angle_from_the_leaving_atom": 94}, {"atoms": "Si4–O6", "group": "OH", "length_ang": 1.669, "bond_order": 0.71, "charge": -0.92, "hydrogen_bonds_accepted": 0, "angle_from_the_leaving_atom": 90}, {"atoms": "Si4–O7", "group": "OH₂", "length_ang": 1.754, "bond_order": 0.53, "charge": -0.74, "hydrogen_bonds_accepted": 0, "angle_from_the_leaving_atom": 90}, {"atoms": "Si4–F8", "group": "F", "length_ang": 1.74, "bond_order": 0.48, "charge": -0.66, "hydrogen_bonds_accepted": 0, "angle_from_the_leaving_atom": 174}], "other_changing_bonds": [{"atoms": "O7–H25", "length_ang": 1.149, "bond_order": 0.47}, {"atoms": "O11–H25", "length_ang": 1.269, "bond_order": 0.36}]}, "intermediate 1", "saddle 2", "intermediate 2", "saddle 3", "the products' complex"], "barrier_at_25_C_kJ_per_mol": {"ωB97M-V": 65.8, "PBE0-D3(BJ)": 67.9, "r²SCAN-D4": 58.1, "LC-ωPBE-D3(BJ)": 69.9, "CCSD(T)": 73.8, "ωB97M-V in C-PCM": 73.5}}, "net_reaction": {"about": "That bond's reaction with the neutral reagent, between separate molecules in the continuum with no explicit water, each at 1 mol/L but for water, which is pure. Against eight measured equilibria, ωB97M-V's net reactions are 28 kJ/mol (109%) too favourable for the four in which HF replaces a borate's OH, and 6 (47%) off on average for the rest. Against the NBS tables (Wagman et al., J. Phys. Chem. Ref. Data 11, Suppl. 2, 1982), ωB97M-V in SMD hydrates a lone HF 14 kJ/mol (43%) too weakly, and a water 4 kJ/mol (16%) too strongly, which by itself makes the side with HF too high.", "smiles": "CCO[Si](O)(O)O + F >> CCO + O[Si](O)(O)F", "free_energy_at_25_C_kJ_per_mol": {"ωB97M-V": -43.5, "PBE0-D3(BJ)": -43.2, "r²SCAN-D4": -46.6, "LC-ωPBE-D3(BJ)": -41.9, "CCSD(T)": -43.8, "ωB97M-V in C-PCM": -41.3}, "energy_without_thermal_terms_by_ωB97M-V_kJ_per_mol": -38.3}, "other_saddles_or_held_points": {"about": "These are the structures' own B3LYP-D4 energies, with no thermal terms, above the reactants' complex. None is on the paths above.", "list": [{"between": ["the reactants' complex", "intermediate 2"], "is_a_saddle": true, "energy_kJ_per_mol": 57.7, "changing_bonds_ang": ["Si–F 2.60"]}]}, "starts_in_the_search": 8796, "series": ["Si(OH)₃ bound to a precursor's leftover group, in which what changes is the group that leaves", "Si(OH)₃–OC₂H₅ with each etchant"], "structures_ang": {"the separate cluster": ["C -0.822 2.044 0.171", "C 0.317 1.210 0.729", "O 0.790 0.260 -0.245", "Si 0.352 -1.303 -0.353", "O 1.045 -1.758 -1.764", "O -1.268 -1.535 -0.306", "O 0.834 -2.209 0.922", "H -0.507 2.576 -0.740", "H -1.138 2.791 0.916", "H -1.692 1.413 -0.074", "H 1.175 1.848 0.989", "H 0.005 0.683 1.646", "H 0.947 -2.678 -2.051", "H -1.819 -1.079 -0.959", "H 1.781 -2.262 1.120"], "the reactants' complex": ["C -2.237 -2.112 -0.801", "C -1.369 -0.879 -0.955", "O -0.603 -0.640 0.247", "Si -0.911 0.563 1.330", "O -0.887 2.014 0.592", "O 0.171 0.404 2.533", "O -2.422 0.454 1.949", "F 2.584 1.421 2.083", "O 1.896 -1.700 -0.030", "O 2.848 0.786 -0.177", "O 0.856 2.122 -1.503", "H -2.787 -2.301 -1.736", "H -1.621 -2.997 -0.577", "H -2.970 -1.979 0.011", "H -1.980 0.009 -1.186", "H -0.644 -1.005 -1.774", "H -0.277 2.123 -0.177", "H 1.081 0.770 2.414", "H -2.651 -0.313 2.494", "H 2.725 1.149 1.039", "H 0.960 -1.414 0.100", "H 1.895 -2.210 -0.854", "H 2.559 -0.173 -0.198", "H 2.171 1.277 -0.708", "H 0.512 1.632 -2.268", "H 1.099 2.996 -1.849"], "saddle 1": ["C -3.095 2.710 0.238", "C -2.356 1.739 -0.664", "O -1.058 1.473 -0.132", "Si 0.004 0.349 -0.755", "O 0.160 0.902 -2.302", "O -0.890 -1.037 -0.536", "O 1.247 0.632 0.315", "F 1.439 -1.117 -1.520", "O -0.007 -2.728 1.558", "O 3.453 -0.622 1.349", "O 2.227 -2.594 0.211", "H -2.548 3.663 0.320", "H -3.216 2.292 1.251", "H -4.095 2.921 -0.171", "H -2.258 2.161 -1.680", "H -2.922 0.795 -0.753", "H 0.759 0.367 -2.843", "H -0.584 -1.780 -1.079", "H 1.028 1.339 0.943", "H 1.885 -1.982 -0.599", "H -0.480 -2.065 1.011", "H 0.053 -2.336 2.444", "H 4.276 -0.351 0.915", "H 2.745 -0.053 0.958", "H 2.828 -1.955 0.724", "H 1.406 -2.724 0.797"], "intermediate 1": ["C -1.478 -0.033 -2.614", "C -1.428 0.183 -1.110", "O -0.082 0.176 -0.634", "Si 0.580 1.496 0.275", "O -0.589 1.322 1.490", "O 2.019 0.599 0.458", "O 0.352 2.567 -0.994", "F 1.327 2.786 1.207", "O -0.456 -1.118 2.713", "O 0.820 -2.300 -0.851", "O 1.695 -1.754 1.461", "H -0.998 -0.985 -2.892", "H -0.962 0.781 -3.146", "H -2.524 -0.064 -2.961", "H -1.986 -0.618 -0.592", "H -1.922 1.133 -0.851", "H -0.610 -0.240 2.276", "H 2.712 1.101 0.913", "H 0.615 3.474 -0.780", "H -0.514 1.986 2.191", "H -1.216 -1.669 2.466", "H 0.845 -1.607 2.024", "H 0.471 -1.356 -0.852", "H 0.037 -2.869 -0.909", "H 1.931 -0.812 1.134", "H 1.362 -2.179 0.580"], "saddle 2": ["C -1.505 -0.072 -2.640", "C -1.472 0.162 -1.139", "O -0.126 0.177 -0.654", "Si 0.495 1.491 0.324", "O -0.678 1.210 1.511", "O 1.965 0.661 0.451", "O 0.211 2.593 -0.907", "F 1.163 2.779 1.312", "O -0.516 -1.232 2.750", "O 0.748 -2.181 -0.690", "O 1.738 -1.819 1.473", "H -1.018 -1.025 -2.901", "H -0.987 0.740 -3.175", "H -2.547 -0.112 -2.996", "H -2.024 -0.637 -0.612", "H -1.969 1.113 -0.893", "H -0.665 -0.367 2.291", "H 2.637 1.181 0.916", "H 0.430 3.502 -0.660", "H -0.644 1.852 2.236", "H -1.253 -1.798 2.474", "H 0.917 -1.704 2.043", "H 0.414 -1.192 -0.757", "H 1.420 -2.309 -1.380", "H 1.986 -0.882 1.240", "H 1.281 -2.131 0.382"], "intermediate 2": ["C -2.429 0.035 1.916", "C -1.825 0.513 0.613", "O -0.627 -0.254 0.302", "Si -0.263 -0.932 -1.402", "O -0.197 0.650 -1.947", "O -1.723 -1.716 -1.300", "O 1.103 -1.607 -0.717", "F 0.091 -1.569 -2.945", "O 1.221 0.968 1.561", "O 2.935 -1.147 1.315", "O 1.313 2.583 -0.646", "H -1.716 0.147 2.747", "H -3.324 0.634 2.148", "H -2.727 -1.022 1.846", "H -1.534 1.573 0.660", "H -2.518 0.381 -0.225", "H -0.047 0.732 -2.900", "H -1.961 -2.206 -2.100", "H 1.628 -2.117 -1.352", "H 0.785 1.926 -1.157", "H 0.159 0.167 0.822", "H 1.980 0.338 1.567", "H 1.418 1.625 0.849", "H 2.316 -1.369 0.582", "H 2.155 2.654 -1.120", "H 3.789 -0.989 0.885"], "saddle 3": ["C 2.130 -1.140 1.565", "C 0.979 -0.152 1.509", "O 0.638 0.176 0.146", "Si -0.368 2.099 -0.357", "O 1.085 2.743 0.068", "O -1.401 1.583 0.840", "O -0.570 1.476 -1.844", "F -1.102 3.554 -0.638", "O 0.364 -0.783 -2.988", "O -2.815 -0.777 0.409", "O -0.727 -1.998 -0.778", "H 3.028 -0.725 1.081", "H 1.864 -2.083 1.062", "H 2.375 -1.369 2.614", "H 1.249 0.793 2.001", "H 0.085 -0.550 2.014", "H 1.823 2.127 0.175", "H -2.052 2.248 1.113", "H 1.327 -0.895 -2.956", "H -0.141 0.653 -2.188", "H 0.014 -1.395 -2.303", "H -1.572 -1.666 -0.375", "H -3.550 -0.552 -0.182", "H -2.353 0.077 0.579", "H 0.199 -0.621 -0.247", "H -0.509 -2.824 -0.321"], "the products' complex": ["C 1.058 -2.859 -1.126", "C -0.373 -3.350 -1.189", "O -1.237 -2.357 -0.590", "Si -0.130 1.197 -0.714", "O -1.073 0.164 -1.526", "O -0.467 2.687 -1.229", "O -0.253 1.087 0.906", "F 1.414 0.865 -1.085", "O -0.512 -1.356 1.878", "O 0.379 3.261 2.492", "O 0.483 4.730 0.187", "H 1.373 -2.690 -0.084", "H 1.726 -3.613 -1.569", "H 1.181 -1.919 -1.686", "H -0.491 -4.297 -0.638", "H -0.690 -3.513 -2.232", "H -1.136 -0.781 -1.224", "H -0.117 3.483 -0.732", "H -0.309 0.179 1.333", "H -2.155 -2.671 -0.610", "H 0.335 -1.751 2.138", "H -0.771 -1.829 1.051", "H 0.183 2.422 2.014", "H 1.244 3.118 2.908", "H 0.475 4.319 1.089", "H -0.136 5.474 0.237"], "saddle 4": ["C -2.872 2.450 -0.090", "C -2.325 1.174 -0.701", "O -0.984 0.958 -0.258", "Si -0.051 -0.388 -0.675", "O -0.124 -0.209 -2.319", "O -0.989 -1.546 0.047", "O 1.337 0.077 0.117", "F 1.127 -2.046 -1.217", "O 0.655 2.607 1.100", "O 2.535 -1.444 2.009", "O 2.426 -3.319 0.333", "H -3.906 2.619 -0.429", "H -2.266 3.321 -0.387", "H -2.876 2.389 1.011", "H -2.341 1.240 -1.803", "H -2.951 0.312 -0.414", "H 0.343 -0.901 -2.809", "H -0.702 -2.457 -0.110", "H 1.289 0.985 0.494", "H 1.827 -2.784 -0.392", "H -0.114 2.230 0.609", "H 0.966 3.346 0.555", "H 3.427 -1.103 2.180", "H 2.116 -0.805 1.372", "H 2.543 -2.634 1.111", "H 1.909 -4.072 0.669"], "intermediate 3": ["C 1.589 2.392 0.244", "C 0.107 2.095 0.395", "O -0.209 0.756 -0.022", "Si -0.500 0.216 -1.577", "O -0.545 -1.537 -0.907", "O 0.791 -0.317 -2.486", "O -2.083 -0.066 -2.018", "F -0.481 1.761 -2.286", "O 0.007 -0.824 2.176", "O 1.602 -2.264 0.453", "O -2.245 -1.962 1.072", "H 2.192 1.669 0.816", "H 1.810 3.403 0.623", "H 1.899 2.346 -0.812", "H -0.191 2.164 1.453", "H -0.500 2.816 -0.171", "H -1.264 -1.733 -0.234", "H 1.181 0.372 -3.045", "H -2.506 0.693 -2.445", "H 0.309 -1.862 -0.488", "H 0.174 -0.277 2.957", "H -0.061 -0.199 1.409", "H 1.221 -1.875 1.273", "H 1.669 -3.216 0.625", "H -1.575 -1.652 1.723", "H -2.390 -2.899 1.274"], "saddle 5": ["C -1.626 -0.126 1.879", "C -1.122 -1.121 0.848", "O -0.783 -0.459 -0.369", "Si 0.148 -1.173 -1.624", "O -0.687 -2.618 -1.567", "O -0.264 0.078 -2.650", "O 1.584 -1.013 -0.629", "F 1.234 -1.827 -2.816", "O -1.203 2.192 -0.464", "O 1.012 2.739 0.974", "O 1.938 0.324 1.354", "H -0.857 0.623 2.120", "H -1.894 -0.655 2.807", "H -2.522 0.401 1.516", "H -1.899 -1.880 0.649", "H -0.242 -1.658 1.245", "H -0.343 -3.292 -2.171", "H 0.175 0.033 -3.510", "H 2.427 -1.301 -1.014", "H 2.894 0.395 1.507", "H -1.118 2.473 -1.387", "H -1.089 1.202 -0.485", "H 0.177 2.609 0.446", "H 0.730 3.156 1.802", "H 1.736 -0.368 0.310", "H 1.595 1.269 1.228"]}, "run_times": ["search by a learned potential (OrbMol-v2) plus a model of solvation (26 atoms): 635 s on 32 vCPUs (Intel Xeon).", "convergence of saddles, with the descents to their ends, by B3LYP-D4 in C-PCM water, in PySCF, 6 runs (26 atoms): 350 to 843 s each on 8 vCPUs (AMD EPYC, Intel Xeon).", "relaxation of the lowest candidates by B3LYP-D4 in C-PCM water, in PySCF, 5 runs (26 atoms): 175 to 342 s each on 8 vCPUs (AMD EPYC, Intel Xeon).", "vibrations by B3LYP-D4 in C-PCM water, in PySCF, 11 runs (15 to 26 atoms): 134 to 708 s each on 16 vCPUs (AMD EPYC, Intel Xeon).", "def2-TZVPD single points in PySCF, in four functionals in SMD water, and in ωB97M-V also in C-PCM and a vacuum, 16 runs (2 to 26 atoms): 11 to 1,038 s each on 4 vCPUs (AMD EPYC, Intel Xeon).", "search by a learned potential (OrbMol-v2) plus a model of solvation, 2 runs (11 to 15 atoms): 109 to 238 s each on 16 vCPUs (AMD EPYC).", "relaxation of the lowest candidates by B3LYP-D4 in C-PCM water, in PySCF, 5 runs (2 to 15 atoms): 12 to 125 s each on 4 vCPUs (AMD EPYC).", "vibrations by B3LYP-D4 in C-PCM water, in PySCF, 4 runs (2 to 11 atoms): 7 to 113 s each on 4 vCPUs (AMD EPYC).", "search by a learned potential (OrbMol-v2) plus a model of solvation, 3 runs (2 to 9 atoms): 11 to 142 s each on 4 vCPUs (AMD EPYC)."]}